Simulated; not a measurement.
{"formula": "MgAu2F8", "space_group": "P2_1/c", "property": "surface energy and band edges", "of": {"face": "(0 1 0)", "termination": "F, with AuF2 (out of AuF3) at 0.59 Å, F (out of AuF3) at 1.19 Å and Mg at 2.22 Å beneath it as cut"}, "method": {"name": "r²SCAN on a slab, with HSE06 for the band edges that are marked so", "program": "dft", "known_error": "In our tests on ten faces, ionisation energies were on average 0.4 eV off in HSE06 and 0.8 in r²SCAN, and up to 1.1 and 1.7 too low (MgO), and seven faces' affinities 0.3 and 0.4 eV off on average, and up to 0.9 and 1.2; the surface energy is untested."}, "notes": ["The cut isn't flat, but goes round some atoms.", "The cut breaks 3.6 Mg–F (2.01 Å) bonds per nm², for the two new faces together.", "The slab is bare and stoichiometric. A learned potential (PET-OMat) chose its cut and starting positions, from which r²SCAN relaxed it, with its middle held. A reconstruction may have been missed.", "The remaining notes are on the crystal's structure and ground state.", "In our tests on compounds of Rh, Ir, Pd, Pt or Au with oxygen or a halogen, the gap in r²SCAN was typically 30 to 50% narrower than HSE06's, which may itself be too wide.", "With spin–orbit coupling a gap in r²SCAN is usually too narrow, so it needn't be nearer the real one than the gap without."], "caution": "Some of these results are doubtful; see the notes after them.", "structure": {"cell": {"a": 5.494, "b": 5.543, "c": 10.694, "beta": 109.55}, "sites": [["Mg", "2a", 0, 0, 0], ["Au", "4e", 0.3715, 0.206, 0.3363], ["F", "4e", 0.0739, 0.0986, 0.19], ["F", "4e", 0.1671, 0.2109, 0.4553], ["F", "4e", 0.3251, 0.6866, 0.521], ["F", "4e", 0.4287, 0.6974, 0.2788]], "relaxed_in": "r²SCAN", "starting_structure": "a measured one from the Crystallography Open Database", "slab": {"atoms": 66, "thickness_A": 16.6, "surface_cell": {"a": 5.49, "b": 10.26, "gamma": 100.8}}}, "values": {"surface_energy_J_per_m2": 0.28, "ionisation_energy_eV": 8.88, "electron_affinity_eV": 6.31, "ionisation_energy_hse06_eV": 9.91, "electron_affinity_hse06_eV": 5.73, "gap_at_face_eV": 2.57, "tensile_surface_stress_averaged_over_directions_N_per_m": 0.0, "outer_atoms_move_out_from_slab_middle_A": {"F": -0.16}}, "ground_state": {"method": "r²SCAN", "program": "dft", "energy_above_hull_meV_per_atom": 0, "magnetic_order": "none"}, "notes_on_the_results": {"notes": ["Relaxing moves F atoms by up to 1.3 Å, so the values are of a face that has rearranged, and may no longer end as it was cut.", "The values leave out spin–orbit coupling, which takes the crystal's gap from 2.57 to 2.43 eV, and can move both band edges.", "The remaining notes are on the crystal's structure and ground state.", "Learned potentials relaxed some other structures of this formula and put them higher, and DFT didn't calculate them, so one may still be lower."]}, "run_times": {"this_property": ["The learned potential PET-OMat, first guess at the structure, which DFT may not use (22 atoms): 17 s on 4 vCPUs (Intel Xeon).", "The learned potential PET-OMat, screening and relaxations of candidate slabs, 3 runs (at most 128 atoms): from 94 s (1 face) to 8.4 min (14 faces) on 16 vCPUs (Intel Xeon), summing to 12 min.", "r²SCAN relaxation in a fixed cell, 8 runs (cell with vacuum): from 25 s (44 atoms, 9 k-points, 6 steps) to 73 s (110 atoms, 6 k-points, 4 steps) on 16 vCPUs (AMD EPYC), summing to 5.8 min.", "r²SCAN single point, 9 runs (cell with vacuum): from 17 s (66 atoms, 6 k-points) to 63 s (110 atoms, 8 k-points) on 16 vCPUs (AMD EPYC), summing to 4.8 min.", "r²SCAN single point, 6 runs: from 14 s (22 atoms, 40 k-points) to 44 s (44 atoms, 9 k-points, cell with vacuum) on 4 vCPUs (AMD EPYC), summing to 2.9 min.", "r²SCAN single point with band energies, 4 runs (cell with vacuum): from 73 s (66 atoms, 16 k-points, bands at 28 k-points) to 2.4 min (110 atoms, 8 k-points, bands at 22 k-points) on 16 vCPUs (AMD EPYC), summing to 6.4 min.", "r²SCAN single point with band energies, 2 runs (22 atoms, bands at 1 k-point): 11 s (24 k-points) and 14 s (36 k-points) on 4 vCPUs (AMD EPYC).", "HSE06 single point with band energies (22 atoms, 36 k-points, bands at 4 k-points): 41 s on 16 vCPUs (AMD EPYC).", "HSE06 single point, 4 runs (cell with vacuum): from 66 s (44 atoms, 9 k-points) to 2.4 min (66 atoms, 6 k-points) on 16 vCPUs (AMD EPYC), summing to 6.1 min.", "Together these used 9.9 vCPU-hours.", "These runs were for 4 cuts of its faces together."]}}